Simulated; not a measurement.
{"formula": "CH3NH3AsO2·H2O", "space_group": "P2_1", "property": "large polarons", "method": {"name": "r²SCAN+rVV10, by Fröhlich's model and Feynman's solution of it, from the band masses, the Born charges and the vibrations at Γ, with the response to a field in r²SCAN", "program": "dft", "known_error": "In our tests on six simple semiconductors and halides, the electrons' coupling lay within 20% of the value that follows from measurements in five (listed by Devreese, arXiv:cond-mat/0004497) and was half of it in CuCl (whose measured phonon we took from memory), and holes, edges of d or f bands and compounds of Pb, Bi or Po weren't tested."}, "notes": ["Spin–orbit coupling is left out. Where an edge is made of the levels of As, other than s levels, it can change that carrier's mass severalfold, and the other values change with the mass.", "Masses are in electron masses, at the polar phonons' energy from each band edge, and α is the Fröhlich coupling. The model leaves out short-range forces, which can trap a carrier whatever its α.", "Here k is in the reciprocal vectors of the cell that is given.", "The remaining notes are on the crystal's structure and ground state.", "The gap in r²SCAN+rVV10 is typically 20 to 30% too narrow, by our tests."], "values": {"electron_frohlich_coupling": 4.97, "electron_polaron_binding_meV": 300, "electron_polaron_mass_m_e": null, "hole_frohlich_coupling": 5.84, "hole_polaron_binding_meV": null, "hole_polaron_mass_m_e": null, "mean_longitudinal_polar_phonon_meV": 58}, "structure": {"cell": {"a": 5.411, "b": 4.652, "c": 10.226, "beta": 94.47}, "sites": [["C", "2a", 0.0411, 0, 0.1603], ["H", "2a", 0.1102, 1.0002, 0.3623], ["H", "2a", 0.1212, 0.4986, 0.9097], ["H", "2a", 0.149, 0.1939, 0.1462], ["H", "2a", 0.1491, 0.6806, 0.6899], ["H", "2a", 0.1453, 0.3096, 0.6904], ["H", "2a", 0.1549, 0.8116, 0.145], ["H", "2a", 0.4206, 0.0025, 0.85], ["H", "2a", 0.4989, 0.8283, 0.9804], ["As", "2a", 0.4371, 0.4883, 0.395], ["O", "2a", 0.3004, 0.9944, 0.6877], ["O", "2a", 0.4349, 0.1094, 0.4431], ["O", "2a", 0.4859, 0.5156, 0.0635], ["N", "2a", 0.0415, 0.4964, 0.7048]], "relaxed_in": "r²SCAN+rVV10", "starting_structure": "a measured one from the Crystallography Open Database"}, "ground_state": {"method": "r²SCAN+rVV10", "program": "dft", "energy_above_hull_meV_per_atom": 66, "magnetic_order": "none"}, "notes_on_the_results": {"notes": ["ε∞ is 2.58 and ε₀ is 5.27, and 1/ε∞ − 1/ε₀, as a mean over directions, is 0.196. The longitudinal polar modes that screen most lie between 14 and 187 meV. One mean stands for them only roughly.", "Electrons, at a point near k = (0.16, 0, 0.21): the conductivity mass is 2.1, and α uses ⟨√m⟩² = 2.1. Summed over the polar modes, α is 4.97, and with a mean phonon of 56 meV the length √(ħ/2mω) is 5.7 Å. The polaron is bound by 300 meV, and its mass is 10. With the band's anisotropy, the coupling adds to the polaron's mass, to first order, as α = 5.91 would in a round band. By direction and band, the masses run from about 0.96 to 7.2 or more, so one mass stands for them only roughly. The polaron's mass counts as no value, since at so strong a coupling it rises steeply with any error in α, and the carrier may trap itself.", "Holes, at the zone-boundary point k = (0.5, 0, 0): the conductivity mass is 2.0, and α uses ⟨√m⟩² = 2.8. Summed over the polar modes, α is 5.84, and with a mean phonon of 55 meV the length √(ħ/2mω) is 5.0 Å. The polaron is bound by 357 meV, and its mass is 36. With the band's anisotropy, the coupling adds to the polaron's mass, to first order, as α = 8.14 would in a round band. By direction and band, the masses run from about 1.2 to 120 or more, so one mass stands for them only roughly. The polaron's binding and mass count as no value, since so strongly coupled a carrier may well trap itself and hop, which a large polaron's model doesn't describe.", "Each band within 0.12 eV of an edge is calculated out to 0.4 Å⁻¹ from it, and interpolated smoothly between the calculated directions. The conductivity mass is from the carriers' mean squared speed in those bands, by Boltzmann's weights. Their kT is set to two fifths of the phonons' energy, so that a parabolic band's current would be carried at that energy.", "For the coupling and the range of masses, a band is taken as a parabola in each direction, which understates α and the polaron's mass where it flattens further out. Where it doesn't reach the phonons' energy, the parabola is fitted where it comes nearest to that, and is rough. In the coupling, a split-off band counts by its Boltzmann factor at 300 K, or is left out if it's over 0.04 eV away and flat in some direction. A polaron's mass is the conductivity mass times the factor that Feynman's whole solution gives for the ellipsoid that best fits its band."]}, "run_times": {"this_property": ["r²SCAN+rVV10 finite-difference Γ-point phonons with their ground state (28 atoms, 40 k-points): 3.9 min on 16 vCPUs (AMD EPYC).", "r²SCAN DFPT permittivity and Born charges with their ground state (28 atoms, 40 k-points, further k-points of its own for the field's response): 8 s on 16 vCPUs (AMD EPYC).", "r²SCAN+rVV10 single point with band energies, 3 runs (28 atoms, 40 k-points): from 7 s (bands at 11 k-points) to 15 s (bands at 105 k-points) on 16 vCPUs, summing to 35 s.", "Together these used 74 vCPU-minutes."]}}